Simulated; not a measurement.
{"formula": "La2MgBi5", "space_group": "Cmmm", "property": "relaxed structure and formation energy", "method": {"name": "r²SCAN+rVV10", "program": "dft"}, "notes": ["A learned potential took the relaxation's first steps, and DFT finished it. No distortion of lower symmetry was looked for, except any that an order of spins or orbitals brings, so the crystal may be unstable against one.", "The hull is built from a list of measured and predicted phases of these elements, in the same method. Most of those were relaxed by a learned potential and then loosely by DFT, which in a few left the potential's cell as it was.", "Without spin–orbit coupling, which lowers free atoms of Tl, Pb, Bi and Po, the cohesive energy is too high.", "The states at the Fermi level are averaged over about 0.1 eV.", "A label such as Bi1 counts that element's sites, in the structure's order.", "The formation energy is relative to double hcp La, hcp Mg and rhombohedral Bi.", "Our list of phases has no other structure of this formula, so none was compared."], "structure": {"cell": {"a": 9.176, "b": 10.303, "c": 5.087}, "sites": [["La", "4i", 0, 0.2166, 0], ["Mg", "2c", 0.5, 0, 0.5], ["Bi", "2d", 0, 0, 0.5], ["Bi", "4f", 0.25, 0.25, 0.5], ["Bi", "4g", 0.2876, 0, 0]], "relaxed_in": "r²SCAN+rVV10", "before_relaxation": {"source": "a calculated one from the Alexandria database", "space_group": "Cmmm", "cell": {"a": 9.265, "b": 10.332, "c": 5.146}, "sites": [["La", "4i", 0, 0.2197, 0], ["Mg", "2c", 0.5, 0, 0.5], ["Bi", "2d", 0, 0, 0.5], ["Bi", "4f", 0.25, 0.25, 0.5], ["Bi", "4g", 0.2838, 0, 0]]}}, "values": {"formation_energy_eV_per_atom": -0.661, "energy_above_hull_meV_per_atom": 74, "cohesive_energy_eV_per_atom": 3.54, "band_gap_eV": 0.0, "states_at_fermi_level_per_eV_per_atom": 0.49, "unenhanced_sommerfeld_coefficient_mJ_per_K2_per_mol_of_atoms": 1.15, "density_g_per_cm3": 9.3, "volume_Å3_per_atom": 30.06, "magnetic_order": "none", "formation_energy_with_spin_orbit_eV_per_atom": -0.664, "band_gap_with_spin_orbit_eV": 0.0, "states_at_fermi_level_with_spin_orbit_per_eV_per_atom": 0.55, "dimensions_of_bonding": 3, "is_polar": false, "nearest_neighbours_Å": {"Mg–Bi": 3.2, "La–Bi": 3.38}, "neighbours": {"La": "10 Bi at 3.38 to 3.51 Å and 2 Mg at 3.87 Å", "Mg": "8 Bi (4 at 3.20 and 4 at 3.45 Å) and 4 La at 3.87 Å", "Bi1": "4 La at 3.38 Å and 8 Bi (4 at 3.45 and 4 at 3.67 Å) [cuboctahedron]", "Bi2": "4 La at 3.44 Å, 6 Bi (2 at 3.45 and 4 at 3.64 Å) and 2 Mg at 3.45 Å [cuboctahedron]", "Bi3": "2 Mg at 3.20 Å, 4 La (2 at 3.46 and 2 at 3.51 Å) and 6 Bi (4 at 3.64 and 2 at 3.67 Å)"}, "lowest_mixture_of_other_formulas": [{"formula": "La3Mg2Bi6", "space_group": "C2/m", "share_of_atoms": 0.688, "formation_energy_eV_per_atom": -0.827, "structure_is_by_analogy": true}, {"formula": "LaBi2", "space_group": "C2/m", "share_of_atoms": 0.188, "formation_energy_eV_per_atom": -0.887, "structure_is_from": "our own calculations"}, {"formula": "Bi", "share_of_atoms": 0.125}], "energy_above_that_mixture_meV_per_atom": 74}, "notes_on_the_results": {"notes": ["The values with spin–orbit coupling rest on a further run, with no atom moved. All the others leave it out. The coupling's change in the states at the Fermi level is only rough, above all near a band's edge, since its tetrahedra aren't corrected for the bands' curvature.", "The relaxed crystal is itself among the listed phases, one from Alexandria.", "No moments survive from a start with parallel spins."], "on_the_method": {"known_error": "On compounds with a large volume per atom in our tests, it missed measured formation enthalpies by 0.06 eV per atom and volumes by 1.7% on average. Its competing phases and elements may have used any of our builds. Put on one zero, their energies agreed within 0.13 meV per atom in nine of ten, but about one magnetic run in fifty ended in another state."}}, "run_times": {"relaxation_and_ground_state": ["The learned potential PET-MAD, first guess at the structure, which DFT may not use (8 atoms): 10 s on 4 vCPUs (Intel Xeon).", "r²SCAN+rVV10 single point, 4 runs (8 atoms): from 9 s (128 k-points, light settings) to 23 s (360 k-points) on 4 vCPUs (AMD EPYC), summing to 64 s.", "r²SCAN+rVV10 relaxation, 2 runs (8 atoms, 5 steps): 10 s (160 k-points) and 15 s (360 k-points) on 16 vCPUs (AMD EPYC).", "r²SCAN+rVV10 single point with band energies (8 atoms, 200 k-points, bands at 171 k-points): 11 s on 16 vCPUs (AMD EPYC).", "r²SCAN+rVV10 single point with density of states (8 atoms, 90 k-points, 720-point k-mesh for the density of states): 10 s on 16 vCPUs (AMD EPYC).", "r²SCAN+rVV10+SOC single point with density of states (8 atoms, 90 k-points, 720-point k-mesh for the density of states): 32 s on 16 vCPUs (AMD EPYC).", "Together these used 26 vCPU-minutes."]}}